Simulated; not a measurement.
{"step": "SiFN(CH3)2* → N(CH3)2* + SiF*", "face": "CsCl-type RuSi(110)", "about": "Part of a network of reactions for the thermal atomic layer deposition of RuSi on itself. The slab was cut from the crystal at rev-vdW-DF2's lattice (a = 2.931 Å), and is 6.3 Å thick, with its lowest 50% of atoms held and Ru and Si outermost. In rev-vdW-DF2 it had the lowest surface energy of 8 endings of 5 low-index faces that aren't polar, each in its smallest cell, at chemical potentials midway between those of the film's equilibria with its two neighbouring solids. In rev-vdW-DF2's tests of this slab with Cl, CO and an adatom, a finer k-mesh than the energies' moved an energy of adsorption by up to 0.03 eV (1.5%), a wider cell (where the site was the same) by 0.02 eV (1.1%), and more held layers by 0.04 eV (2.2%), where the percentages are of those energies' mean size. The film is taken to be this form of the crystal, though it may grow in another, or be amorphous.", "method": "Plane-wave PAW DFT in our DFT code. rev-vdW-DF2 made the structures and vibrations, from starts that learned potentials proposed, and r²SCAN+rVV10, optB88-vdW and RPBE are single points on those structures. optB88-vdW is close kin to rev-vdW-DF2, so their agreement shows little, and RPBE has no dispersion, so it binds large fragments too weakly. A star marks what is adsorbed. Each fragment is alone in its cell on a clean face, where a film that grows is crowded and rough. Energies are electronic, with no zero-point energy unless they say so. The slab is Ru32Si32, with its lowest 32 atoms held, in a cell of 0.97 nm² by 22.5 Å, with a dipole correction. Its k-mesh is 2×2 shifted for structures and 3×3 for energies, which are extrapolated from a Gaussian smearing of 0.2 eV. Each energy had a search for lower electronic states. rev-vdW-DF2's also tested for a magnet, and the other methods have spin only where it found one. Wavenumbers are with the slab held still, so by the reduced mass the stretch of a bond to one of its atoms is too low, by up to about half where that atom is much the lighter. Reactants and products are each at their lowest found, and apart, from runs that aren't among those timed here. Atoms count as bonded within 1.22 times the sum of their covalent radii plus 0.1 Å, and hollows of different stacking aren't told apart.", "search": "The learned potential PET-MAD began 18 scans and 40 guesses with the bonds half made, and refined the lowest, which it also tried at 24 other places. Another learned potential climbed from 32 copies of the lowest tops. DFT tried 3 of the lowest paths, and a lower one may exist. Moves between sites and conformers are taken to be faster than the step. One calculator jumped between all these structures, which is the likely cause of any warning on its trajectory's energy.", "known_errors": ["Against 15 barriers of small molecules on Ru, Rh, Ir and NiAl, derived from measurements (three are those of functionals that match molecular beams, one of them RPBE), the mean absolute error was 0.41 eV (46% of the mean size) in rev-vdW-DF2, 0.50 (55%) in r²SCAN+rVV10, 0.35 (39%) in optB88-vdW and 0.16 (18%) in RPBE. On average rev-vdW-DF2 put the 7 from the gas 0.56 eV (77%) too low, the 5 splittings on the surface 0.29 eV (31%) too low and the 3 recombinations 0.28 eV (22%) too high. In rev-vdW-DF2, 29 differences between them of over 0.2 eV (0.87 on average) were 58% off, and 86% had the right sign. So rev-vdW-DF2 missed our pass mark (0.2 eV and 25%, with differences under 50% off and 85% right in sign). RPBE met it. Trends between faces are barely tested. No measured case had a halogen, a precursor or a large ligand, or was on Mo or a silicide.", "A random 162 steps were searched again on PET-MAD alone, about three times as hard and from another seed. In rev-vdW-DF2 its top was over 0.1 eV lower (about 14% of a typical barrier) in 24, and that much higher in 11. Only 10 of the lower ones were converged saddles that lead to the products, and those were at most 0.5 eV lower.", "As a test of the program alone, VASP made r²SCAN+rVV10 single points on the same structures for 1099 steps of smaller fragments without spin. Its barriers differed from our DFT code's by a mean 0.004 eV (0.6% of their mean size), and by at most 0.03."], "outcome": "The top is a saddle that was converged on DFT's forces, with a negative curvature along its mode. DFT relaxations from its two sides gave the structures before and after it. Those could stop at 0.05 eV/Å, so either may be a shelf and no true minimum.", "top_above_the_reactants_eV": {"rev-vdW-DF2": 1.07, "r²SCAN+rVV10": 1.1, "optB88-vdW": 1.02, "RPBE": 1.02, "range": "0.08 eV, 8% of their mean size (0.08 eV without RPBE)"}, "reaction_energy_eV": {"rev-vdW-DF2": 0.9, "r²SCAN+rVV10": 0.92, "optB88-vdW": 0.94, "RPBE": 0.95, "range": "0.05 eV, 5% of their mean size (0.04 eV without RPBE)", "signs": "agree"}, "rates": {"about": "By transition-state theory, at kT/h over the highest in free energy of the top and the two sides, with no tunnelling, diffusion or count of equivalent paths. Where two fragments meet, a constant is per site, and is to be multiplied by both coverages. The adsorbate's atoms vibrate harmonically on a rigid slab, with imaginary modes and those under 50 cm⁻¹ raised to that, which understates the entropy of what is loosely bound.", "°C": [200, 300, 400], "forward": {"rev-vdW-DF2_zero_point_change_to_the_top_eV": -0.05, "rev-vdW-DF2_prefactor_over_the_top_at_300_°C_per_s": "1.5e+13", "log10_rate_constant_per_s": {"rev-vdW-DF2": [2.3, 4.2, 5.6], "r²SCAN+rVV10": [1.9, 3.9, 5.3], "optB88-vdW": [2.8, 4.6, 5.9], "RPBE": [2.8, 4.6, 5.9], "range": [0.9, 0.7, 0.6], "range_without_RPBE": [0.9, 0.7, 0.6]}}, "backward": {"rev-vdW-DF2_zero_point_change_to_the_top_eV": -0.01, "rev-vdW-DF2_prefactor_over_the_top_at_300_°C_per_s": "4.1e+12", "log10_rate_constant_per_s": {"rev-vdW-DF2": [10.8, 11.2, 11.4], "r²SCAN+rVV10": [10.7, 11.1, 11.3], "optB88-vdW": [11.8, 11.9, 12.0], "RPBE": [11.9, 12.1, 12.2], "range": [1.2, 1.0, 0.9], "range_without_RPBE": [1.1, 0.8, 0.7]}}}, "in_rev-vdW-DF2": {"apart": {"SiFN(CH3)2*": "N to 1 Si; Si to 2 Ru and 2 Si", "N(CH3)2*": "N to 1 Ru and 1 Si", "SiF*": "Si to 2 Ru and 2 Si"}, "along_the_path": {"before": {"eV_against_the_top_on_the_structures_mesh": -1.07, "parting_N5–Si10_Å": 1.86, "bonded": "N to 1 Si; Si to 2 Ru and 2 Si"}, "top": {"eV_against_the_top_on_the_structures_mesh": 0.0, "parting_N5–Si10_Å": 3.12, "bonded": "N to 1 Si; Si to 2 Ru and 2 Si"}, "after": {"eV_against_the_top_on_the_structures_mesh": -0.12, "parting_N5–Si10_Å": 3.44, "bonded": "N to 1 Ru and 1 Si; Si to 2 Ru and 2 Si"}}, "at_the_top": {"bonds_to_the_slab_Å": {"N5–Si(s)": [1.78], "Si10–Ru(s)": [2.29, 2.3], "Si10–Si(s)": [2.59, 2.74]}, "own_bonds_Å": {"C1–N5": 1.46, "N5–C6": 1.46, "Si10–F11": 1.61}, "bader_charge_e": -0.25, "bader_charges_e": {"C1": 0.33, "N5": -1.37, "C6": 0.33, "Si10": 1.24, "F11": -0.86}, "work_function_eV": {"clean": 5.14, "with_it": 4.58}, "d_band_centre_of_the_bonded_atoms_when_clean_eV": -1.33, "largest_move_of_a_slab_atom_Å": 0.68, "wavenumbers_cm-1": "16i 73 90 107 123 152 183 223 273 278 286 290 300 508 852 924 1028 1066 1111 1136 1225 1382 1398 1405 1427 1431 1453 2868 2903 2928 2950 2955 3017", "structure_Å": "C1 0.00 0.00 3.19; H2 -0.70 0.02 4.05; H3 -0.10 0.94 2.64; H4 1.03 -0.07 3.58; N5 -0.28 -1.14 2.33; C6 -0.18 -2.40 3.05; H7 0.82 -2.50 3.52; H8 -0.95 -2.46 3.85; H9 -0.33 -3.26 2.37; Si10 -3.03 0.20 1.69; F11 -3.20 0.32 3.28; Si(s) -0.86 -1.12 0.64; Si(s) -4.56 1.34 -0.07; Ru(s) -1.84 1.14 -0.04; Ru(s) -3.64 -1.15 -0.06"}}, "run_times": ["a search for a fragment's poses with the learned potential PET-MAD (75 atoms): 479 s on 16 vCPUs (Intel Xeon).", "a search for a step's saddles with the learned potential PET-MAD (75 atoms): 734 s on 16 vCPUs (AMD EPYC).", "rev-vdW-DF2 search for a saddle and its ends in our DFT code, with the learned potential PET-MAD choosing the steps, 2 runs (75 atoms): 215 to 411 s each on 16 vCPUs (AMD EPYC).", "rev-vdW-DF2 relaxation of a slab in our DFT code (64 atoms): 22 s on 16 vCPUs (AMD EPYC).", "rev-vdW-DF2 single point on a slab in our DFT code, with a search for lower electronic states, 3 runs (64 to 75 atoms): 13 to 223 s each on 16 vCPUs (AMD EPYC, Intel Xeon).", "r²SCAN+rVV10 single point on a slab in our DFT code, with a search for lower electronic states, 2 runs (64 to 75 atoms): 57 to 100 s each on 16 vCPUs (AMD EPYC).", "optB88-vdW single point on a slab in our DFT code, with a search for lower electronic states, 2 runs (64 to 75 atoms): 25 to 33 s each on 16 vCPUs (AMD EPYC).", "RPBE single point on a slab in our DFT code, with a search for lower electronic states, 2 runs (64 to 75 atoms): 15 to 22 s each on 16 vCPUs (AMD EPYC).", "searches for saddles and their ends with a learned potential, and not DFT (75 atoms): 22 s on one shared H100.", "rev-vdW-DF2 force constants of an adsorbate by finite differences in our DFT code, 2 runs (75 atoms): 253 to 510 s each on 16 vCPUs (AMD EPYC)."]}